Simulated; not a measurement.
{"formula": "Cs2DyLuS4", "space_group": "P-3m1", "property": "band gap", "method": {"name": "HSE06, without phonons or spin–orbit coupling", "program": "our DFT code", "known_error": "In our tests on six semiconductors with 4f electrons in the core, HSE06's gap was narrower than the measured one, mostly an edge of absorption, by 0.35 eV on average and by up to 0.6."}, "notes": ["Real 4f levels can lie within the gap, and absorb light below it.", "The remaining notes are on the crystal's structure and ground state.", "Dy is calculated as trivalent, with its 4f electrons held in the core, so their moment and levels are left out. Its PAW file is pslibrary's, regenerated with an added f projector that was set by agreement with VASP."], "structure": {"cell": {"a": 4.011, "c": 15.99}, "sites": [["Cs", "2d", "1/3", "2/3", 0.2517], ["Dy", "1a", 0, 0, 0], ["Lu", "1b", 0, 0, 0.5], ["S", "2d", "1/3", "2/3", 0.5891], ["S", "2d", "1/3", "2/3", 0.9072]], "relaxed_in": "r²SCAN+rVV10", "starting_structure": "a calculated one from the Open Quantum Materials Database"}, "values": {"band_gap_eV": 3.03, "gap_type": "indirect", "valence_top_at": "Γ", "conduction_bottom_at": "M", "least_direct_gap_eV": 3.77, "least_direct_gap_at": "M"}, "ground_state": {"method": "r²SCAN+rVV10", "program": "our DFT code", "energy_above_hull_meV_per_atom": 2, "band_gap_eV": 2.41, "magnetic_order_without_4f_moments": "none"}, "run_times": {"this_property": ["Our DFT code, HSE06 single point (8 atoms, 72 k-points): 51 s on 16 vCPUs (Intel Xeon)."]}}